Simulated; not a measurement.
{"formula": "La2GeNbN5", "space_group": "Cmc2_1", "property": "lattice thermal conductivity", "of": {"temperature_K": 300}, "method": {"name": "harmonic phonons by finite displacements in r²SCAN", "program": "Our DFT code for the forces and phonopy 4.13 for the interpolation, with our own scripts for the force constants and sums", "known_error": "In our tests of r²SCAN, 11 of 136 crystals with a measured structure had an imaginary mode, and in 7 crystals whose lowest mode was at 20i to 73i cm⁻¹, VASP's lay within 9 cm⁻¹ of it."}, "notes": ["Wavevectors q are in the reciprocal axes of the conventional cell. After ≡ comes the shortest equivalent one."], "values": {"conductivity_W_per_m_K": null}, "structure": {"cell": {"a": 3.26, "b": 14.767, "c": 10.364}, "sites": [["La", "4a", 0, 0.1123, 0], ["La", "4a", 0, 0.1254, 0.3846], ["Ge", "4a", 0, 0.4471, 0.2379], ["Nb", "4a", 0, 0.2185, 0.6714], ["N", "4a", 0, 0.0448, 0.6447], ["N", "4a", 0, 0.2873, 0.0415], ["N", "4a", 0, 0.3209, 0.303], ["N", "4a", 0, 0.3438, 0.6887], ["N", "4a", 0, 0.4992, 0.8976]], "relaxed_in": "r²SCAN", "starting_structure": "a calculated one from the Alexandria database"}, "ground_state": {"method": "r²SCAN", "program": "our DFT code", "energy_above_hull_meV_per_atom": 67, "magnetic_order": "none"}, "notes_on_the_results": {"notes": ["No conductivity was calculated, since the Boltzmann equation needs every phonon to be real.", "There are imaginary modes at 4 of the 6 wavevectors that were calculated. The lowest calculated mode is 73i cm⁻¹ at the zone-boundary point q = (1, 0, 0) ≡ (0, 1, 0). It has 84% of its kinetic energy on Nb, and moves the atoms mostly along a. Nb moves furthest. So the crystal would distort at 0 K, unless zero-point motion prevents it. Heat can make such a structure stable, which harmonic phonons can't show.", "The remaining notes are on the crystal's structure and ground state.", "At its size, the gap in r²SCAN is typically 20 to 40% too narrow, by our tests, and can be under half the real one."]}, "run_times": {"this_property": ["Our DFT code, r²SCAN single point, 145 runs: from 19 s (18 atoms, 256 k-points) to 2.2 min (36 atoms, 128 k-points) on 16 vCPUs, summing to 3.0 h.", "Our DFT code, r²SCAN DFPT permittivity and Born charges with their ground state (18 atoms, 120 k-points, further k-points of its own for the field's response): 86 s on 16 vCPUs (Intel Xeon).", "phonopy, phonon spectrum and thermal properties from given force constants (18 atoms): 5 s on 4 vCPUs (AMD EPYC).", "phonopy, phonon density of states from given force constants (18 atoms): 3 s on 4 vCPUs (AMD EPYC).", "Together these used 48 vCPU-hours."]}}